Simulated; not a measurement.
{"formula": "Hf2Pd3", "space_group": "C2/m", "property": "plasma frequency and Fermi velocity", "method": {"name": "r²SCAN", "program": "The DFT code and BoltzTraP2 26.3.1", "known_error": "In our tests on 28 metals, its plasma frequencies missed the measured ones by 13% in the median and were mostly too high, most of all in the magnets Fe and FeSn, at 1.7 and 2.6 times the measured."}, "notes": ["BoltzTraP2 interpolated the bands from 1700 irreducible k-points. The sums over the Fermi surface are at 300 K, without spin–orbit coupling. The plasma frequency is Drude's, unscreened. All electrons are taken to have one mean free path λ, which isn't calculated. Correlations that make electrons heavier are left out."], "caution": "The crystal's structure or ground state is in some doubt; see the notes after the results.", "values": {"plasma_frequency_eV": 3.84, "rms_fermi_velocity_1e5_m_per_s": 4.72, "resistivity_times_mean_free_path_1e-16_ohm_m2": 17.1, "lowest_plasma_frequency_eV": 3.22, "highest_plasma_frequency_eV": 4.33, "resistivity_times_mean_free_path_along_best_axis_1e-16_ohm_m2": 14.8, "resistivity_times_mean_free_path_along_worst_axis_1e-16_ohm_m2": 22.3}, "structure": {"cell": {"a": 9.15, "b": 3.483, "c": 6.954, "beta": 128.06}, "sites": [["Hf", "4i", 0.2008, 0, 0.7742], ["Pd", "2a", 0, 0, 0], ["Pd", "4i", 0.4124, 0, 0.6119]], "relaxed_in": "r²SCAN", "starting_structure": "a calculated one from the Alexandria database"}, "ground_state": {"method": "r²SCAN", "program": "dft", "energy_above_hull_meV_per_atom": 79, "magnetic_order": "none"}, "notes_on_the_results": {"notes": ["The plasma frequency is 4.33 eV at 15° from the normal to the bc plane, 3.87 along b and 3.22 at 15° from c, with a root mean square of 3.84. On their own k-mesh, these sums have 0.44 states per eV and atom at the Fermi level.", "The resistivity times λ is 14.8 × 10⁻¹⁶ Ω m² at 13° from the normal to the bc plane, 16.0 along b and 22.3 at 13° from c, with a harmonic mean of 17.1.", "The remaining notes are on the crystal's structure and ground state.", "Another structure of this formula, one built by analogy with a form of Ti₂Pd₃, in space group Cmcm, lies 78 meV per atom below the crystal."]}, "run_times": {"this_property": ["r²SCAN single point with band energies, 3 runs (5 atoms, 576 k-points): from 27 s (bands at 248 k-points) to 41 s (bands at 320 k-points) on 4 vCPUs (Intel Xeon), summing to 1.7 min.", "r²SCAN single point with band energies, 2 runs (5 atoms, 576 k-points): 15 s (bands at 644 k-points) and 17 s (bands at 1,700 k-points) on 16 vCPUs (Intel Xeon).", "BoltzTraP2, band interpolation and Boltzmann transport, 3 runs (5 atoms, 4 bands): from 4 s (248 irreducible k-points) to 13 s (1,700 irreducible k-points) on 4 vCPUs (AMD EPYC), summing to 23 s.", "Together these used 17 vCPU-minutes."]}}